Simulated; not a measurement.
{"subject": "A step of wet etching: the Si–O bond of Si(OH)–O at a corner of the cage Si₄O₆, whose other corners bear H, attacked in water by water, helped by H₃PO₄, with 3 further water molecules", "context": "The cluster is a free molecule that stands for one site of SiO₂, with no lattice to hold it. The etchant is met in hot phosphoric acid. Clusters and etchants are crossed systematically, so this needn't be a workable etch, and one step's rate isn't a film's etch rate.", "cluster_smiles": "O[Si:1]12O[SiH]3O[SiH](O[SiH](O3)[O:2]1)O2", "etchant_smiles": "[OH2:3].OP(O)(O)=O", "numbered_atoms": "1 is the centre, 2 leaves it, and 3 or an atom like it attacks. Protons on N, O, S and halogens are free to move, so the names are of the starting forms.", "total_charge": 0, "method": {"search": "A learned potential (OrbMol-v2), with a correction for the solvent that we fitted to DFT, searched at random for the complexes, intermediates and saddles, with protons passing directly or by way of the other molecules. It kept only paths on which the named etchant breaks the named bond, though a water may bind the centre too, and which leave the cluster's other bonds whole. So an attack by another of the molecules, on another bond or on a capping group may be faster. Most of that search ran on a quicker network that we taught to copy the potential, which then refined the lowest. All structures are closed shells, so no path by way of radicals, or of the solid's own electrons and holes, was searched.", "structures_and_vibrations": "B3LYP-D4 in PySCF, in a C-PCM continuum of water with SMD's radii (but at least 2 Å for metals), then converged the lowest candidates, followed each saddle downhill to both its ends by relaxations in short steps, and gave the vibrations, by differences of its forces. Its basis is def2-SVP on H to F, and def2-TZVP on heavier atoms without the main groups' f functions, with diffuse functions on N, chalcogens and halogens. Every structure, vibration and energy here is from DFT or beyond. ", "energies": "Final energies are single points by PySCF, in the def2-TZVPD basis with density fitting, in SMD's continuum of water at 25 °C, with SMD18's radii for Br and I and at least 2 Å for each metal. Elements past Kr have def2's scalar-relativistic core potentials, and there is no other relativity, no spin–orbit coupling and no counterpoise correction. The second continuum is C-PCM, with 1.2 times the van der Waals radii (1.32 Å for H, and at least 2.4 Å for metals) and no surface tensions. The values in a vacuum are on the same structures. There most ions with two or more negative charges don't bind their last electrons, which only the basis holds in. CCSD(T) is a composite estimate of its basis limit in a vacuum, with ωB97M-V's solvation energy added: Hartree–Fock in quadruple zeta, MP2's correlation extrapolated from triple and quadruple zeta (both by PySCF), and Psi4's DLPNO-CCSD(T) less its local MP2 in triple zeta, with its normal cut-offs, but for a tight one on pairs and looser ones on triples. The bases are jun-cc-pV(n+d)Z for H, B to F and Al to Cl, cc-pwCVnZ for the d block, and aug-cc-pwCVnZ less its highest diffuse shell for the heavier p block, with core potentials from Cu on. The d block's outer cores and the heavier p block's d shells are correlated, and other cores are frozen. On 14 small reactions of ours, the local approximation was 0.014 eV (0.6% of their mean size) from canonical CCSD(T) on average, and at most 0.04 eV (3%), and bound every complex a little too weakly.", "charges_and_bond_orders": "Charges, Wiberg's bond orders (both in intrinsic atomic orbitals) and frontier levels are ωB97M-V's in SMD. Atoms are numbered by their lines in that point's own structure, and angles are in degrees.", "free_energies": "A free energy adds to each method's energy the zero-point and thermal terms of a rigid rotor and harmonic oscillator, with Grimme's free-rotor entropy for soft modes, at 1 mol/L. Each state is the lowest arrangement that was found for it, with no symmetry number or entropy of conformers, so values are for one bond. Changes of conformer and of hydrogen bonds, the moves of protons away from an intermediate's centre or within the reactants' and products' complexes, and a metal's uptake of water are all taken to be fast.", "barriers_and_rates": "The barrier is the largest rise in free energy along the path, from the separate reactants, their complex, or any intermediate that is reached before that rise's top. B3LYP-D4, with estimated thermal terms, judges which minima off the path are so reached. But where such a minimum seemed deep enough to raise the barrier, and its way in lay within about 30 kJ/mol of that top, ωB97M-V at 25 °C settles it for all methods. Every method's barrier is along the path that is lowest by ωB97M-V, which needn't be its own lowest. Rates are Eyring's, with no tunnelling or recrossing. The continuum is that of pure water at 25 °C at every temperature, which is a rough stand-in for a hot or concentrated bath, and its own entropy is counted in the energy. Bringing molecules together costs a gas's entropy here, so a barrier from the separate reactants probably grows too fast with temperature, by roughly 15 kJ/mol in 100 K, and these rates give no reliable activation energy."}, "known_errors": "These calculations missed their check against measurements, in every method. On 31 measured rates of molecules in water, ωB97M-V's barriers are 13 kJ/mol (17%) off on average, which is over a hundredfold in rate. It orders 49 of 53 clearly different pairs of molecules' rates rightly, but its differences are about as far off as the measured ones are large. Against 19 etch rates of Si, Ge and their compounds, each taken as one site's barrier, it's 27 kJ/mol (30%) off, and orders only 16 of 21 clear pairs rightly, so it doesn't predict selectivities. Its 22 activation energies are 30 kJ/mol (51%) too low on average. No molecule tested an oxidation, fluoride's attack on Si, or any bond of Si or Ge but Si–O, and nothing tested HfO₂, ZrO₂, a low-k film or any III–V compound but AlN. For Si–O bonds, ωB97M-V's barriers are 13 kJ/mol (19%) too high on average for four methylsiloxanes with H₃O⁺ and OH⁻, but 30 (30%) too low against six etch rates of silica. Water's own path also runs in such a bath, so a barrier above water's doesn't mean that this etchant slows the step. In our own tests, three new searches in place of the one, with an earlier and less thorough way of following them up, moved 102 barriers by 4 kJ/mol (6%) on average, 13 of them by over 10, and by at most 26. Converging and vibrating the structures again in a triple-zeta basis on every atom moved 21 smaller cases' barriers by 1.2 kJ/mol (1.4%) on average, and by at most 4. The forces leave out the grid's response. Adding it, on a finer grid, moved 34 structures' free energies by 0.3 kJ/mol on average (0.4% of a typical barrier), and by at most 3.", "separate_reactants": {"about": "The zero of every level is the cluster alone at 1 mol/L, and the etchant together with its waters at 1 mol/L, each in the continuum.", "cluster": {"centre": "Si2", "centre's_charge": 1.95, "centre's_neighbours": [{"atoms": "Si2–O10", "group": "O(Si), which leaves", "length_ang": 1.654, "bond_order": 0.69, "charge": -1.02, "hydrogen_bonds_accepted": 0}, {"atoms": "Si2–O1", "group": "OH", "length_ang": 1.6, "bond_order": 0.84, "charge": -0.88, "hydrogen_bonds_accepted": 0, "angle_from_the_leaving_atom": 115}, {"atoms": "Si2–O3", "group": "O(Si)", "length_ang": 1.649, "bond_order": 0.7, "charge": -1.01, "hydrogen_bonds_accepted": 0, "angle_from_the_leaving_atom": 105}, {"atoms": "Si2–O11", "group": "O(Si)", "length_ang": 1.654, "bond_order": 0.69, "charge": -1.02, "hydrogen_bonds_accepted": 0, "angle_from_the_leaving_atom": 105}], "highest_filled_eV": -12.014, "lowest_empty_eV": 0.717}, "etchant_with_its_waters": {"molecules": "H₃PO₄ + 4 H₂O", "highest_filled_eV": -11.133}}, "mechanism": "associative: the centre takes a new group, and the bond breaks afterwards", "lowest_path_found": [{"point": "the reactants' complex", "molecules": "Si₄H₄O₇ + H₃PO₄ + 4 H₂O", "free_energy_at_25_C_kJ_per_mol": {"ωB97M-V": 22.3, "PBE0-D3(BJ)": 12.3, "r²SCAN-D4": 13.9, "LC-ωPBE-D3(BJ)": 17.2, "ωB97M-V in C-PCM": 19.0}, "energy_without_thermal_terms_by_ωB97M-V_kJ_per_mol": -39.3, "centre": "Si2", "centre's_charge": 1.93, "centre's_neighbours": [{"atoms": "Si2–O10", "group": "O(Si), which leaves", "length_ang": 1.67, "bond_order": 0.65, "charge": -1.0, "hydrogen_bonds_accepted": 1}, {"atoms": "Si2–O1", "group": "OH", "length_ang": 1.596, "bond_order": 0.86, "charge": -0.88, "hydrogen_bonds_accepted": 1, "angle_from_the_leaving_atom": 112}, {"atoms": "Si2–O3", "group": "O(Si)", "length_ang": 1.642, "bond_order": 0.72, "charge": -1.0, "hydrogen_bonds_accepted": 0, "angle_from_the_leaving_atom": 105}, {"atoms": "Si2–O11", "group": "O(Si)", "length_ang": 1.657, "bond_order": 0.69, "charge": -1.0, "hydrogen_bonds_accepted": 1, "angle_from_the_leaving_atom": 104}]}, {"point": "saddle 1", "what": "Between the two ends of its descents, Si2–O12 forms.", "unstable_mode_per_cm": "92i", "that_mode_mostly_changes": ["Si2–O12"], "free_energy_at_25_C_kJ_per_mol": {"ωB97M-V": 48.1, "PBE0-D3(BJ)": 47.9, "r²SCAN-D4": 45.4, "LC-ωPBE-D3(BJ)": 50.0, "ωB97M-V in C-PCM": 54.9}, "energy_without_thermal_terms_by_ωB97M-V_kJ_per_mol": -22.3, "centre": "Si2", "centre's_charge": 1.9, "centre's_neighbours": [{"atoms": "Si2–O10", "group": "O(Si), which leaves", "length_ang": 1.669, "bond_order": 0.66, "charge": -1.0, "hydrogen_bonds_accepted": 1}, {"atoms": "Si2–O1", "group": "OH", "length_ang": 1.613, "bond_order": 0.81, "charge": -0.85, "hydrogen_bonds_accepted": 1, "angle_from_the_leaving_atom": 120}, {"atoms": "Si2–O3", "group": "O(Si)", "length_ang": 1.654, "bond_order": 0.7, "charge": -1.0, "hydrogen_bonds_accepted": 0, "angle_from_the_leaving_atom": 107}, {"atoms": "Si2–O11", "group": "O(Si)", "length_ang": 1.688, "bond_order": 0.65, "charge": -1.02, "hydrogen_bonds_accepted": 0, "angle_from_the_leaving_atom": 100}, {"atoms": "Si2–O12", "group": "OH₂", "length_ang": 2.473, "bond_order": 0.15, "charge": -0.74, "hydrogen_bonds_accepted": 0, "angle_from_the_leaving_atom": 80}]}, {"point": "intermediate 1", "what": "an adduct", "molecules": "Si₄H₆O₈ + H₃PO₄ + 3 H₂O", "free_energy_at_25_C_kJ_per_mol": {"ωB97M-V": 41.0, "PBE0-D3(BJ)": 41.4, "r²SCAN-D4": 39.8, "LC-ωPBE-D3(BJ)": 39.3}, "energy_without_thermal_terms_by_ωB97M-V_kJ_per_mol": -34.0, "centre": "Si2", "centre's_charge": 1.87, "centre's_neighbours": [{"atoms": "Si2–O10", "group": "O(Si), which leaves", "length_ang": 1.697, "bond_order": 0.61, "charge": -1.0, "hydrogen_bonds_accepted": 1}, {"atoms": "Si2–O1", "group": "OH", "length_ang": 1.65, "bond_order": 0.77, "charge": -0.89, "hydrogen_bonds_accepted": 0, "angle_from_the_leaving_atom": 121}, {"atoms": "Si2–O3", "group": "O(Si)", "length_ang": 1.688, "bond_order": 0.65, "charge": -1.02, "hydrogen_bonds_accepted": 0, "angle_from_the_leaving_atom": 108}, {"atoms": "Si2–O11", "group": "O(Si)", "length_ang": 1.76, "bond_order": 0.57, "charge": -1.03, "hydrogen_bonds_accepted": 0, "angle_from_the_leaving_atom": 95}, {"atoms": "Si2–O18", "group": "OH₂", "length_ang": 1.894, "bond_order": 0.4, "charge": -0.69, "hydrogen_bonds_accepted": 0, "angle_from_the_leaving_atom": 90}]}, {"point": "saddle 2", "what": "Between the two ends of its descents, Si2–O10 breaks, H26 moves from O12 to O20 and H29 moves from O16 to O10.", "unstable_mode_per_cm": "421i", "that_mode_mostly_changes": ["O16–H29", "O10–H29"], "free_energy_at_25_C_kJ_per_mol": {"ωB97M-V": 63.0, "PBE0-D3(BJ)": 57.7, "r²SCAN-D4": 53.0, "LC-ωPBE-D3(BJ)": 56.0, "ωB97M-V in C-PCM": 69.7}, "energy_without_thermal_terms_by_ωB97M-V_kJ_per_mol": 4.4, "centre": "Si2", "centre's_charge": 1.88, "centre's_neighbours": [{"atoms": "Si2–O10", "group": "OH(Si), which leaves", "length_ang": 2.004, "bond_order": 0.36, "charge": -0.91, "hydrogen_bonds_accepted": 0}, {"atoms": "Si2–O1", "group": "OH", "length_ang": 1.627, "bond_order": 0.81, "charge": -0.89, "hydrogen_bonds_accepted": 0, "angle_from_the_leaving_atom": 88}, {"atoms": "Si2–O3", "group": "O(Si)", "length_ang": 1.657, "bond_order": 0.69, "charge": -1.01, "hydrogen_bonds_accepted": 0, "angle_from_the_leaving_atom": 89}, {"atoms": "Si2–O11", "group": "O(Si)", "length_ang": 1.678, "bond_order": 0.64, "charge": -1.0, "hydrogen_bonds_accepted": 1, "angle_from_the_leaving_atom": 89}, {"atoms": "Si2–O12", "group": "OH₂", "length_ang": 1.794, "bond_order": 0.48, "charge": -0.71, "hydrogen_bonds_accepted": 0, "angle_from_the_leaving_atom": 176}], "other_changing_bonds": [{"atoms": "O10–H29", "length_ang": 1.156, "bond_order": 0.45}, {"atoms": "O12–H26", "length_ang": 1.024, "bond_order": 0.65}, {"atoms": "O16–H29", "length_ang": 1.248, "bond_order": 0.37}, {"atoms": "O20–H26", "length_ang": 1.554, "bond_order": 0.18}]}, {"point": "the products' complex", "molecules": "Si₄H₆O₈ + H₃PO₄ + 3 H₂O", "free_energy_at_25_C_kJ_per_mol": {"ωB97M-V": -34.9, "PBE0-D3(BJ)": -46.1, "r²SCAN-D4": -46.6, "LC-ωPBE-D3(BJ)": -36.9, "ωB97M-V in C-PCM": -31.8}, "energy_without_thermal_terms_by_ωB97M-V_kJ_per_mol": -100.0, "centre": "Si2", "centre's_charge": 1.95, "centre's_neighbours": [{"atoms": "Si2–O10", "group": "OH(Si), which leaves", "length_ang": 4.448, "bond_order": 0, "charge": -0.9, "hydrogen_bonds_accepted": 1}, {"atoms": "Si2–O1", "group": "OH", "length_ang": 1.623, "bond_order": 0.78, "charge": -0.9, "hydrogen_bonds_accepted": 0}, {"atoms": "Si2–O3", "group": "O(Si)", "length_ang": 1.646, "bond_order": 0.7, "charge": -1.01, "hydrogen_bonds_accepted": 0}, {"atoms": "Si2–O11", "group": "O(Si)", "length_ang": 1.647, "bond_order": 0.69, "charge": -1.02, "hydrogen_bonds_accepted": 0}, {"atoms": "Si2–O18", "group": "OH", "length_ang": 1.618, "bond_order": 0.77, "charge": -0.9, "hydrogen_bonds_accepted": 1}]}], "barrier": {"at_25_C_kJ_per_mol": {"ωB97M-V": 63.0, "PBE0-D3(BJ)": 57.7, "r²SCAN-D4": 53.0, "LC-ωPBE-D3(BJ)": 56.0, "ωB97M-V in C-PCM": 69.7}, "range_over_the_methods_kJ_per_mol": 16.7, "that_range_as_percent_of_ωB97M-V's_barrier": 26, "by_ωB97M-V_it_runs": "from the separate reactants to saddle 2", "its_parts_by_ωB97M-V_kJ_per_mol": {"energy_in_a_vacuum": 23.8, "the_continuum": -19.3, "zero_point_energy": 1.1, "thermal_enthalpy": -0.2, "minus_T_times_entropy": 57.7}, "the_same_rise_by_the_structures'_B3LYP-D4_kJ_per_mol": 41.9}, "rates": [{"celsius": 25, "barrier_by_ωB97M-V_kJ_per_mol": 63.0, "log10_of_the_rate_per_second_with_1_mol_per_L_of_etchant": {"ωB97M-V": 1.7, "PBE0-D3(BJ)": 2.7, "r²SCAN-D4": 3.5, "LC-ωPBE-D3(BJ)": 3.0, "ωB97M-V in C-PCM": 0.6}, "log10_of_the_dilute_rate_constant_from_the_separate_reactants_by_ωB97M-V_L_per_mol_s": 1.7}, {"celsius": 80, "barrier_by_ωB97M-V_kJ_per_mol": 74.4, "log10_of_the_rate_per_second_with_1_mol_per_L_of_etchant": {"ωB97M-V": 1.9, "PBE0-D3(BJ)": 2.7, "r²SCAN-D4": 3.4, "LC-ωPBE-D3(BJ)": 2.9, "ωB97M-V in C-PCM": 0.9}}, {"celsius": 160, "barrier_by_ωB97M-V_kJ_per_mol": 91.0, "log10_of_the_rate_per_second_with_1_mol_per_L_of_etchant": {"ωB97M-V": 2.0, "PBE0-D3(BJ)": 2.6, "r²SCAN-D4": 3.2, "LC-ωPBE-D3(BJ)": 2.8, "ωB97M-V in C-PCM": 1.2}}], "another_path": {"mechanism": "associative: the centre takes a new group, and the bond breaks afterwards", "points": ["the reactants' complex", "saddle 1", "intermediate 1", {"point": "saddle 3", "what": "Between the two ends of its descents, H31 moves from O12 to O18.", "unstable_mode_per_cm": "510i", "that_mode_mostly_changes": ["O12–H31", "O18–H31"], "free_energy_at_25_C_kJ_per_mol": {"ωB97M-V": 50.0, "PBE0-D3(BJ)": 41.9, "r²SCAN-D4": 38.4, "LC-ωPBE-D3(BJ)": 42.5, "ωB97M-V in C-PCM": 49.7}, "energy_without_thermal_terms_by_ωB97M-V_kJ_per_mol": -11.2, "note": "By ωB97M-V, with the thermal terms, it lies under a neighbouring minimum, and so is no barrier from that side.", "centre": "Si2", "centre's_charge": 1.87, "centre's_neighbours": [{"atoms": "Si2–O10", "group": "O(Si), which leaves", "length_ang": 1.693, "bond_order": 0.64, "charge": -1.01, "hydrogen_bonds_accepted": 0}, {"atoms": "Si2–O1", "group": "OH", "length_ang": 1.672, "bond_order": 0.73, "charge": -0.86, "hydrogen_bonds_accepted": 1, "angle_from_the_leaving_atom": 124}, {"atoms": "Si2–O3", "group": "O(Si)", "length_ang": 1.72, "bond_order": 0.58, "charge": -0.99, "hydrogen_bonds_accepted": 1, "angle_from_the_leaving_atom": 107}, {"atoms": "Si2–O11", "group": "O(Si)", "length_ang": 1.779, "bond_order": 0.55, "charge": -1.03, "hydrogen_bonds_accepted": 0, "angle_from_the_leaving_atom": 94}, {"atoms": "Si2–O12", "group": "OH", "length_ang": 1.791, "bond_order": 0.5, "charge": -0.77, "hydrogen_bonds_accepted": 1, "angle_from_the_leaving_atom": 93}], "other_changing_bonds": [{"atoms": "O12–H31", "length_ang": 1.209, "bond_order": 0.41}, {"atoms": "O18–H31", "length_ang": 1.199, "bond_order": 0.42}]}, {"point": "intermediate 2", "what": "an adduct", "molecules": "Si₄H₅O₈⁻ + H₃PO₄ + H₃O⁺ + 2 H₂O", "free_energy_at_25_C_kJ_per_mol": {"ωB97M-V": 55.5, "PBE0-D3(BJ)": 47.3, "r²SCAN-D4": 44.0, "LC-ωPBE-D3(BJ)": 48.6, "ωB97M-V in C-PCM": 56.2}, "energy_without_thermal_terms_by_ωB97M-V_kJ_per_mol": -11.1, "centre": "Si2", "centre's_charge": 1.86, "centre's_neighbours": [{"atoms": "Si2–O10", "group": "O(Si), which leaves", "length_ang": 1.699, "bond_order": 0.63, "charge": -1.01, "hydrogen_bonds_accepted": 0}, {"atoms": "Si2–O1", "group": "OH", "length_ang": 1.68, "bond_order": 0.71, "charge": -0.86, "hydrogen_bonds_accepted": 1, "angle_from_the_leaving_atom": 125}, {"atoms": "Si2–O3", "group": "O(Si)", "length_ang": 1.728, "bond_order": 0.57, "charge": -0.99, "hydrogen_bonds_accepted": 1, "angle_from_the_leaving_atom": 107}, {"atoms": "Si2–O11", "group": "O(Si)", "length_ang": 1.796, "bond_order": 0.54, "charge": -1.03, "hydrogen_bonds_accepted": 0, "angle_from_the_leaving_atom": 93}, {"atoms": "Si2–O12", "group": "OH", "length_ang": 1.755, "bond_order": 0.55, "charge": -0.83, "hydrogen_bonds_accepted": 1, "angle_from_the_leaving_atom": 93}]}, {"point": "saddle 4", "what": "Between the two ends of its descents, Si2–O10 breaks and H29 moves from O16 to O10.", "unstable_mode_per_cm": "730i", "that_mode_mostly_changes": ["O10–H29", "O16–H29"], "free_energy_at_25_C_kJ_per_mol": {"ωB97M-V": 73.7, "PBE0-D3(BJ)": 63.6, "r²SCAN-D4": 58.1, "LC-ωPBE-D3(BJ)": 68.3, "ωB97M-V in C-PCM": 89.7}, "energy_without_thermal_terms_by_ωB97M-V_kJ_per_mol": 8.0, "centre": "Si2", "centre's_charge": 1.88, "centre's_neighbours": [{"atoms": "Si2–O10", "group": "O(Si), which leaves", "length_ang": 2.096, "bond_order": 0.31, "charge": -0.94, "hydrogen_bonds_accepted": 1}, {"atoms": "Si2–O1", "group": "OH", "length_ang": 1.661, "bond_order": 0.72, "charge": -0.84, "hydrogen_bonds_accepted": 1, "angle_from_the_leaving_atom": 80}, {"atoms": "Si2–O3", "group": "O(Si)", "length_ang": 1.654, "bond_order": 0.69, "charge": -1.01, "hydrogen_bonds_accepted": 0, "angle_from_the_leaving_atom": 90}, {"atoms": "Si2–O11", "group": "O(Si)", "length_ang": 1.689, "bond_order": 0.64, "charge": -1.0, "hydrogen_bonds_accepted": 1, "angle_from_the_leaving_atom": 85}, {"atoms": "Si2–O12", "group": "OH", "length_ang": 1.715, "bond_order": 0.62, "charge": -0.87, "hydrogen_bonds_accepted": 1, "angle_from_the_leaving_atom": 169}], "other_changing_bonds": [{"atoms": "O10–H29", "length_ang": 1.226, "bond_order": 0.39}, {"atoms": "O16–H29", "length_ang": 1.191, "bond_order": 0.43}]}, "the products' complex"], "barrier_at_25_C_kJ_per_mol": {"ωB97M-V": 73.7, "PBE0-D3(BJ)": 63.6, "r²SCAN-D4": 58.1, "LC-ωPBE-D3(BJ)": 68.3, "ωB97M-V in C-PCM": 89.7}}, "other_minima": [{"point": "intermediate 3", "what": "an adduct", "molecules": "Si₄H₆PO₁₁⁻ + H₃O⁺ + 3 H₂O", "free_energy_at_25_C_kJ_per_mol": {"ωB97M-V": 29.4, "PBE0-D3(BJ)": 26.4, "r²SCAN-D4": 23.7, "LC-ωPBE-D3(BJ)": 23.5, "ωB97M-V in C-PCM": 35.5}, "energy_without_thermal_terms_by_ωB97M-V_kJ_per_mol": -43.8, "centre": "Si2", "centre's_charge": 1.86, "centre's_neighbours": [{"atoms": "Si2–O10", "group": "O(Si), which leaves", "length_ang": 1.78, "bond_order": 0.55, "charge": -1.03, "hydrogen_bonds_accepted": 0}, {"atoms": "Si2–O1", "group": "OH", "length_ang": 1.671, "bond_order": 0.72, "charge": -0.85, "hydrogen_bonds_accepted": 1, "angle_from_the_leaving_atom": 89}, {"atoms": "Si2–O3", "group": "O(Si)", "length_ang": 1.708, "bond_order": 0.62, "charge": -1.02, "hydrogen_bonds_accepted": 0, "angle_from_the_leaving_atom": 93}, {"atoms": "Si2–O11", "group": "O(Si)", "length_ang": 1.704, "bond_order": 0.61, "charge": -1.0, "hydrogen_bonds_accepted": 1, "angle_from_the_leaving_atom": 93}, {"atoms": "Si2–O13", "group": "O(P)", "length_ang": 1.781, "bond_order": 0.5, "charge": -0.97, "hydrogen_bonds_accepted": 0, "angle_from_the_leaving_atom": 174}]}], "ways_into_side_wells": [{"from": "the reactants' complex", "to": "intermediate 3", "point": "saddle 5", "what": "Between the two ends of its descents, Si2–O17 forms.", "unstable_mode_per_cm": "108i", "that_mode_mostly_changes": ["Si2–O17"], "free_energy_at_25_C_kJ_per_mol": {"ωB97M-V": 46.4, "PBE0-D3(BJ)": 44.9, "r²SCAN-D4": 43.8, "LC-ωPBE-D3(BJ)": 43.3, "ωB97M-V in C-PCM": 46.5}, "energy_without_thermal_terms_by_ωB97M-V_kJ_per_mol": -14.6, "centre": "Si2", "centre's_charge": 1.88, "centre's_neighbours": [{"atoms": "Si2–O10", "group": "O(Si), which leaves", "length_ang": 1.689, "bond_order": 0.63, "charge": -0.99, "hydrogen_bonds_accepted": 2}, {"atoms": "Si2–O1", "group": "OH", "length_ang": 1.618, "bond_order": 0.83, "charge": -0.87, "hydrogen_bonds_accepted": 0, "angle_from_the_leaving_atom": 122}, {"atoms": "Si2–O3", "group": "O(Si)", "length_ang": 1.688, "bond_order": 0.64, "charge": -1.02, "hydrogen_bonds_accepted": 0, "angle_from_the_leaving_atom": 99}, {"atoms": "Si2–O11", "group": "O(Si)", "length_ang": 1.666, "bond_order": 0.67, "charge": -1.0, "hydrogen_bonds_accepted": 1, "angle_from_the_leaving_atom": 107}, {"atoms": "Si2–O17", "group": "O(P)", "length_ang": 2.315, "bond_order": 0.21, "charge": -1.01, "hydrogen_bonds_accepted": 0, "angle_from_the_leaving_atom": 84}]}], "net_reaction": {"about": "That bond's reaction with the neutral reagent, between separate molecules in the continuum with no explicit water, each at 1 mol/L but for water, which is pure. Against eight measured equilibria, ωB97M-V's net reactions are 28 kJ/mol (109%) too favourable for the four in which HF replaces a borate's OH, and 6 (47%) off on average for the rest.", "smiles": "O + O[Si]12O[SiH]3O[SiH](O[SiH](O3)O1)O2 >> O[SiH]1O[SiH]2O[SiH](O1)O[Si](O)(O)O2", "free_energy_at_25_C_kJ_per_mol": {"ωB97M-V": -45.3, "PBE0-D3(BJ)": -48.8, "r²SCAN-D4": -52.0, "LC-ωPBE-D3(BJ)": -43.7, "CCSD(T)": -46.7, "ωB97M-V in C-PCM": -47.3}, "energy_without_thermal_terms_by_ωB97M-V_kJ_per_mol": -74.3}, "other_saddles_or_held_points": {"about": "These are the structures' own B3LYP-D4 energies, with no thermal terms, above the reactants' complex. None is on the paths above.", "list": [{"between": ["an adduct", "an adduct"], "is_a_saddle": true, "energy_kJ_per_mol": 44.0, "changing_bonds_ang": ["O–H 1.15", "O–H 1.61", "O–H 1.27"]}, {"between": ["intermediate 1", "an adduct"], "is_a_saddle": true, "energy_kJ_per_mol": 44.1, "changing_bonds_ang": ["Si–O 2.83"]}, {"between": ["intermediate 3", "a side reaction's product"], "is_a_saddle": true, "energy_kJ_per_mol": 45.8, "changing_bonds_ang": ["Si–O 2.03", "O–H 1.48", "O–H 1.04"]}, {"between": ["the products' complex", "an adduct"], "is_a_saddle": true, "energy_kJ_per_mol": 47.9, "changing_bonds_ang": ["Si–O 2.47", "O–H 1.07", "O–H 1.41", "O–H 1.06", "O–H 1.40"]}, {"between": ["an adduct", "an adduct"], "is_a_saddle": true, "energy_kJ_per_mol": 48.4, "changing_bonds_ang": ["O–H 1.17", "O–H 1.24"]}, {"between": ["the products' complex", "an adduct"], "is_a_saddle": true, "energy_kJ_per_mol": 52.7, "changing_bonds_ang": ["Si–O 2.31"]}]}, "starts_in_the_search": 8817, "series": ["SiOH with three bridges to a siloxane cage, in which what changes is the cage", "SiR with three bridges to the cage Si₄O₆, in which what changes is the group R on the centre", "Si(OH)–O at a corner of the cage Si₄O₆, whose other corners bear H with each etchant"], "structures_ang": {"the separate cluster": ["O -0.024 -1.476 2.688", "Si -0.026 -0.721 1.277", "O 0.973 0.590 1.333", "Si 1.116 1.520 -0.035", "O 1.568 0.453 -1.224", "Si 0.613 -0.879 -1.489", "O -0.903 -0.265 -1.765", "Si -1.562 0.739 -0.619", "O -0.441 1.946 -0.420", "O -1.494 -0.132 0.792", "O 0.506 -1.619 -0.007", "H -0.549 -2.275 2.850", "H 2.018 2.651 0.117", "H 1.099 -1.751 -2.548", "H -2.894 1.219 -0.951"], "the reactants' complex": ["O -0.249 -1.534 -1.068", "Si 1.102 -0.691 -0.968", "O 1.975 -0.665 -2.358", "Si 3.383 0.218 -2.391", "O 4.271 -0.361 -1.115", "Si 3.586 -0.356 0.395", "O 3.116 1.215 0.645", "Si 2.137 1.935 -0.480", "O 2.926 1.744 -1.924", "O 0.823 0.913 -0.595", "O 2.159 -1.189 0.207", "O -2.418 -0.752 -2.818", "O -1.769 1.386 0.082", "P -2.316 0.365 1.161", "O -2.122 0.976 2.581", "O -3.856 0.390 0.977", "O -1.672 -0.983 1.004", "O 0.482 -1.696 2.648", "O -4.638 -0.476 -1.276", "O 0.289 0.891 3.436", "H -0.882 -1.420 -0.280", "H 4.075 0.171 -3.668", "H 4.443 -0.891 1.441", "H 1.774 3.308 -0.169", "H -1.645 -1.038 -2.293", "H -2.169 0.117 -3.168", "H -0.811 1.296 -0.149", "H -1.151 0.983 2.931", "H -4.195 0.022 0.066", "H 1.176 -1.756 1.969", "H -0.343 -1.563 2.130", "H -5.043 -1.355 -1.208", "H -3.830 -0.597 -1.843", "H 0.882 1.442 2.902", "H 0.510 -0.048 3.195"], "saddle 1": ["O 0.792 0.603 -0.873", "Si 0.984 0.470 0.723", "O 1.753 1.648 1.592", "Si 2.176 1.358 3.164", "O 3.168 0.031 3.114", "Si 2.574 -1.325 2.355", "O 1.176 -1.685 3.183", "Si 0.015 -0.506 3.242", "O 0.780 0.817 3.884", "O -0.273 -0.104 1.658", "O 2.076 -0.808 0.878", "O -0.588 2.367 0.514", "O -2.697 1.275 -1.120", "P -2.287 1.431 -2.632", "O -2.436 0.018 -3.312", "O -0.755 1.817 -2.642", "O -3.084 2.447 -3.348", "O -2.360 -0.988 -0.025", "O 1.586 -1.409 -2.381", "O -1.105 -1.994 -2.271", "H 1.177 -0.138 -1.429", "H 2.768 2.508 3.832", "H 3.523 -2.429 2.324", "H -1.188 -0.899 3.962", "H -2.586 0.337 -0.685", "H -0.875 2.630 1.401", "H -1.408 2.106 0.049", "H -1.897 -0.748 -2.933", "H -0.188 1.389 -1.937", "H -1.881 -1.489 -0.726", "H -1.685 -0.791 0.656", "H 1.959 -1.182 -3.248", "H 2.226 -2.012 -1.969", "H -0.127 -1.886 -2.344", "H -1.315 -2.858 -2.657"], "intermediate 1": ["O 1.202 -2.914 0.292", "Si 0.606 -1.746 -0.709", "O 1.290 -1.042 -2.082", "Si 0.373 -0.390 -3.276", "O -0.515 -1.633 -3.918", "Si -1.397 -2.510 -2.805", "O -2.441 -1.391 -2.143", "Si -1.728 -0.114 -1.358", "O -0.737 0.574 -2.497", "O -0.721 -0.797 -0.243", "O -0.355 -2.904 -1.623", "O 1.995 1.934 -0.617", "O -0.443 2.277 0.333", "P -0.556 2.873 1.789", "O -1.763 2.091 2.426", "O 0.770 2.485 2.550", "O -0.780 4.332 1.854", "O 1.773 -0.610 0.259", "O 1.177 -0.117 2.788", "O -1.447 -0.518 2.368", "H 0.816 -3.787 0.124", "H 1.146 0.337 -4.276", "H -2.102 -3.630 -3.419", "H -2.712 0.796 -0.793", "H 2.673 2.445 -0.143", "H 2.136 2.123 -1.559", "H 0.481 2.215 -0.050", "H -1.697 1.084 2.412", "H 0.963 1.503 2.656", "H 1.880 0.304 -0.115", "H 1.605 -0.502 1.241", "H 0.244 -0.431 2.876", "H 1.675 -0.467 3.543", "H -2.134 -1.121 2.692", "H -1.279 -0.749 1.424"], "saddle 2": ["O 1.483 1.057 -0.967", "Si 0.580 -0.295 -0.929", "O 0.175 -1.322 -2.164", "Si -1.232 -2.167 -2.269", "O -1.528 -2.701 -0.724", "Si -1.648 -1.586 0.499", "O -2.794 -0.510 -0.016", "Si -2.538 0.212 -1.486", "O -2.408 -1.038 -2.562", "O -1.007 0.832 -1.404", "O -0.215 -0.767 0.472", "O 2.068 -1.233 -0.574", "O -1.110 5.081 0.685", "P -0.784 3.634 0.647", "O -1.993 2.690 1.120", "O -0.438 3.061 -0.735", "O 0.404 3.357 1.659", "O 0.994 0.874 2.407", "O 1.792 -3.805 -0.443", "O 3.322 -0.365 1.501", "H 1.032 1.926 -0.958", "H -1.199 -3.236 -3.256", "H -1.949 -2.174 1.796", "H -3.567 1.182 -1.836", "H 0.605 2.400 1.884", "H 2.624 -0.907 0.222", "H 1.965 -2.242 -0.521", "H -2.379 2.932 1.979", "H -0.829 1.928 -1.081", "H 0.764 0.761 3.343", "H 0.430 0.239 1.916", "H 0.913 -4.041 -0.106", "H 1.835 -4.210 -1.325", "H 4.017 0.275 1.280", "H 2.617 0.158 1.950"], "the products' complex": ["O 2.915 -2.932 -0.569", "Si 1.669 -1.923 -0.821", "O 1.723 -1.271 -2.331", "Si 0.595 -1.265 -3.528", "O -0.305 -2.632 -3.268", "Si -1.020 -2.781 -1.779", "O -1.941 -1.431 -1.615", "Si -1.763 0.075 -2.278", "O -0.445 -0.018 -3.271", "O -1.504 1.181 -1.113", "O 0.225 -2.709 -0.707", "O 0.951 1.790 -0.368", "O 0.698 3.425 1.671", "P 0.273 2.955 3.113", "O -1.252 2.560 3.070", "O 1.097 1.656 3.455", "O 0.512 4.029 4.099", "O 1.765 -0.725 0.263", "O 0.242 -0.587 2.385", "O -2.020 0.585 1.518", "H 3.029 -3.706 -1.143", "H 1.202 -1.210 -4.851", "H -1.800 -4.003 -1.628", "H -2.973 0.424 -3.022", "H 1.507 2.200 -1.049", "H -0.564 1.447 -0.881", "H 0.787 2.742 0.935", "H -1.543 1.826 2.444", "H 0.779 0.781 3.066", "H 1.356 0.908 -0.173", "H 1.214 -0.763 1.102", "H -0.663 -0.323 2.073", "H 0.128 -1.351 2.971", "H -2.920 0.262 1.675", "H -1.955 0.787 0.554"], "saddle 3": ["O -1.023 2.409 1.013", "Si 0.241 1.338 0.787", "O 0.526 0.301 -0.556", "Si 2.051 -0.099 -1.043", "O 2.767 1.299 -1.550", "Si 2.736 2.550 -0.441", "O 3.609 1.958 0.853", "Si 2.960 0.623 1.583", "O 2.854 -0.515 0.357", "O 1.410 0.981 1.959", "O 1.201 2.649 0.064", "O -0.874 0.078 1.401", "O -1.556 -0.208 -2.086", "P -2.527 -1.346 -1.599", "O -3.477 -1.586 -2.845", "O -3.487 -0.758 -0.529", "O -1.832 -2.579 -1.143", "O -0.621 -2.308 1.214", "O 1.936 -3.036 1.297", "O -3.483 1.721 0.001", "H -0.796 3.320 0.772", "H 2.066 -1.162 -2.039", "H 3.313 3.776 -0.982", "H 3.749 0.141 2.709", "H -1.441 0.311 2.150", "H -1.018 -2.512 0.321", "H -0.761 -0.042 -1.499", "H -3.072 -2.067 -3.588", "H -3.472 0.265 -0.355", "H 0.337 -2.603 1.204", "H -0.703 -1.117 1.328", "H 2.422 -2.263 0.946", "H 2.180 -3.776 0.719", "H -2.607 1.993 0.370", "H -3.610 2.265 -0.792"], "intermediate 2": ["O -1.024 2.433 1.016", "Si 0.224 1.327 0.812", "O 0.526 0.295 -0.540", "Si 2.050 -0.097 -1.028", "O 2.762 1.298 -1.546", "Si 2.722 2.555 -0.443", "O 3.610 1.975 0.848", "Si 2.965 0.644 1.591", "O 2.858 -0.504 0.373", "O 1.419 1.000 1.975", "O 1.191 2.645 0.067", "O -0.862 0.093 1.427", "O -1.535 -0.225 -2.072", "P -2.520 -1.344 -1.579", "O -3.453 -1.611 -2.832", "O -3.492 -0.734 -0.534", "O -1.838 -2.576 -1.091", "O -0.628 -2.353 1.201", "O 1.884 -3.025 1.238", "O -3.462 1.739 -0.014", "H -0.778 3.333 0.753", "H 2.072 -1.167 -2.017", "H 3.292 3.780 -0.993", "H 3.766 0.171 2.714", "H -1.453 0.359 2.144", "H -1.051 -2.528 0.299", "H -0.744 -0.052 -1.477", "H -3.039 -2.111 -3.558", "H -3.463 0.291 -0.360", "H 0.347 -2.633 1.174", "H -0.689 -1.292 1.334", "H 2.384 -2.239 0.935", "H 2.128 -3.739 0.628", "H -2.588 2.013 0.365", "H -3.580 2.279 -0.811"], "saddle 4": ["O 0.861 -0.001 -1.546", "Si -0.153 -1.120 -0.855", "O -1.013 -2.171 -1.800", "Si -2.586 -2.595 -1.589", "O -2.763 -2.764 0.054", "Si -2.420 -1.465 1.028", "O -3.361 -0.238 0.447", "Si -3.143 0.144 -1.160", "O -3.470 -1.256 -1.985", "O -1.529 0.394 -1.314", "O -0.852 -1.069 0.682", "O 1.177 -2.110 -0.418", "O 0.324 4.607 -0.025", "P 0.342 3.133 0.139", "O 0.862 2.807 1.604", "O -0.987 2.396 -0.083", "O 1.404 2.481 -0.865", "O 0.860 0.252 2.439", "O 3.791 1.225 -0.001", "O 2.842 -0.833 1.150", "H 1.779 -0.313 -1.604", "H -2.976 -3.783 -2.335", "H -2.630 -1.731 2.445", "H -3.996 1.252 -1.579", "H 1.143 1.570 -1.186", "H 2.281 -1.389 0.507", "H 0.954 -2.957 -0.002", "H 0.834 1.852 1.889", "H -1.187 1.411 -0.721", "H 0.140 -0.232 1.974", "H 0.711 0.128 3.390", "H 3.036 1.784 -0.286", "H 4.303 1.050 -0.807", "H 3.251 -0.032 0.629", "H 2.167 -0.424 1.786"], "intermediate 3": ["O 1.471 1.832 1.256", "Si 0.081 1.386 0.443", "O -1.534 1.373 0.997", "Si -2.800 1.654 -0.012", "O -2.511 0.732 -1.365", "Si -1.095 0.960 -2.202", "O -1.074 2.579 -2.552", "Si -1.175 3.585 -1.223", "O -2.653 3.219 -0.537", "O -0.061 3.048 -0.178", "O 0.112 0.699 -1.117", "O -0.617 -2.966 -1.697", "O 0.348 -0.216 1.175", "P -0.501 -1.417 1.606", "O -1.535 -1.796 0.484", "O 0.361 -2.560 2.031", "O -1.434 -0.963 2.806", "O 1.762 -1.555 -1.427", "O 2.676 -2.176 0.864", "O 3.486 0.071 1.781", "H 1.730 2.750 1.086", "H -4.095 1.374 0.595", "H -0.994 0.113 -3.385", "H -1.075 4.993 -1.594", "H -1.111 -2.727 -2.499", "H -0.654 -3.935 -1.650", "H -1.839 -0.088 2.641", "H 1.295 -0.698 -1.309", "H 3.636 0.055 2.739", "H 1.836 -2.406 1.383", "H -1.170 -2.232 -0.345", "H 2.752 0.723 1.637", "H 2.336 -1.939 -0.092", "H 1.022 -2.179 -1.603", "H 3.024 -1.289 1.265"], "saddle 5": ["O -0.502 -2.032 -1.200", "Si 0.565 -0.867 -0.856", "O 1.626 -1.125 -2.143", "Si 2.980 -0.237 -2.380", "O 3.817 -0.328 -0.945", "Si 2.977 0.039 0.432", "O 2.379 1.566 0.171", "Si 1.497 1.854 -1.199", "O 2.442 1.339 -2.449", "O 0.229 0.768 -1.114", "O 1.640 -0.940 0.415", "O -2.114 0.841 -2.913", "O -1.835 1.671 0.504", "P -2.036 0.291 1.266", "O -2.129 0.613 2.780", "O -3.473 -0.212 0.933", "O -0.936 -0.650 0.892", "O 1.022 -1.721 3.091", "O -3.821 -0.764 -1.534", "O 0.072 0.621 4.031", "H -1.240 -2.093 -0.573", "H 3.777 -0.620 -3.537", "H 3.759 -0.081 1.653", "H 1.034 3.228 -1.324", "H -1.896 0.520 -3.802", "H -1.260 0.884 -2.445", "H -1.158 1.566 -0.201", "H -1.222 0.657 3.289", "H -3.624 -0.446 -0.062", "H 1.133 -1.545 2.135", "H 1.897 -2.008 3.397", "H -3.576 -1.685 -1.711", "H -3.186 -0.215 -2.065", "H 0.655 1.337 3.732", "H 0.508 -0.222 3.730"]}, "run_times": ["search by a learned potential (OrbMol-v2) plus a model of solvation (35 atoms): 1,053 s on 32 vCPUs (AMD EPYC).", "convergence of saddles, with the descents to their ends, by B3LYP-D4 in C-PCM water, in PySCF, 13 runs (35 atoms): 857 to 4,667 s each on 16 vCPUs (AMD EPYC, Intel Xeon).", "relaxation of the lowest candidates by B3LYP-D4 in C-PCM water, in PySCF, 8 runs (35 atoms): 81 to 1,327 s each on 16 vCPUs (AMD EPYC, Intel Xeon).", "vibrations by B3LYP-D4 in C-PCM water, in PySCF, 22 runs (35 atoms): 965 to 2,848 s each on 32 vCPUs (AMD EPYC, Intel Xeon).", "def2-TZVPD single points in PySCF, in four functionals in SMD water, and in ωB97M-V also in C-PCM and a vacuum, 17 runs (35 atoms): 815 to 1,195 s each on 16 vCPUs (AMD EPYC, Intel Xeon).", "search by a learned potential (OrbMol-v2) plus a model of solvation, 4 runs (15 to 20 atoms): 98 to 636 s each on 16 vCPUs (AMD EPYC, Intel Xeon).", "relaxation of the lowest candidates by B3LYP-D4 in C-PCM water, in PySCF, 4 runs (15 to 20 atoms): 135 to 273 s each on 8 vCPUs (AMD EPYC).", "vibrations by B3LYP-D4 in C-PCM water, in PySCF, 4 runs (15 to 20 atoms): 245 to 439 s each on 16 vCPUs (AMD EPYC, Intel Xeon).", "def2-TZVPD single points in PySCF, in four functionals in SMD water, and in ωB97M-V also in C-PCM and a vacuum, 5 runs (3 to 20 atoms): 18 to 625 s each on 4 vCPUs (AMD EPYC, Intel Xeon).", "search by a learned potential (OrbMol-v2) plus a model of solvation (3 atoms): 10 s on 4 vCPUs (AMD EPYC).", "relaxation of the lowest candidates by B3LYP-D4 in C-PCM water, in PySCF (3 atoms): 17 s on 4 vCPUs (AMD EPYC).", "vibrations by B3LYP-D4 in C-PCM water, in PySCF (3 atoms): 7 s on 4 vCPUs (AMD EPYC)."]}